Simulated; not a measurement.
{"formula": "CeEu2TaO6", "space_group": "P2_1/c", "property": "Bader charges", "method": {"name": "r²SCAN+U (U = 1 eV on Ce), with Bader's analysis of the density", "program": "our DFT code", "known_error": "In our tests on over 100 crystals, our DFT code's and VASP's mean charges of an element differed by 0.01 e in the median, and by about 0.3 e at most, in perchlorates, where our DFT code's match a calculation with all the electrons."}, "notes": ["A Bader charge is not an oxidation state: in a salt it's usually smaller, and in an alloy it also counts how the atoms share the space.", "Our own script averages the atoms' charges, and gives any maximum of the density on a bond between two like atoms of a non-metal or metalloid to those atoms.", "The values leave out spin–orbit coupling.", "The remaining notes are on the crystal's structure and ground state.", "r²SCAN can make the volume of a compound of divalent Eu 5% too small.", "r²SCAN puts europium's filled 4f states too high, so the real gap may be much wider than r²SCAN's.", "With spin–orbit coupling a gap in r²SCAN+U is usually too narrow, so it needn't be nearer the real one than the gap without.", "r²SCAN+U can choose the wrong magnetic order, or give one to a crystal that really has none."], "caution": "The crystal's structure or ground state is in some doubt; see the notes after the results.", "values": {"mean_charges_e": {"Ce": 2.04, "Eu": 1.62, "Ta": 2.96, "O": -1.38}, "mean_basin_volumes_Å3": {"Ce": 17.5, "Eu": 17.9, "Ta": 9.1, "O": 14.0}}, "structure": {"cell": {"a": 5.823, "b": 6.029, "c": 10.151, "beta": 124.7}, "sites": [["Ce", "2a", 0, 0, 0], ["Eu", "4e", 0.2644, 0.0527, 0.7484], ["Ta", "2d", 0.5, 0, 0.5], ["O", "4e", 0.1652, 0.0425, 0.2741], ["O", "4e", 0.2759, 0.6823, 0.0529], ["O", "4e", 0.3883, 0.2254, 0.0636]], "relaxed_in": "r²SCAN+U (U = 1 eV on Ce)", "starting_structure": "a calculated one from the Open Quantum Materials Database"}, "ground_state": {"method": "r²SCAN+U", "program": "our DFT code", "energy_above_hull_meV_per_atom": 20, "magnetic_order": "ferromagnetic"}, "notes_on_the_results": {"notes": ["The remaining notes are on the crystal's structure and ground state.", "Learned potentials relaxed some other structures of this formula and put them higher, and DFT didn't calculate them, so one may still be lower.", "Going by its formulas, the lowest mixture of competing phases holds more trivalent Eu than the crystal does. r²SCAN binds that ion too weakly, and so puts the crystal too low against that mixture."]}, "run_times": {"this_property": ["Our DFT code, r²SCAN+U single point with Bader charges (20 atoms, 144 k-points, spin-polarised): 94 s on 16 vCPUs (AMD EPYC)."]}}